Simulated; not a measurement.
{"formula": "NbCr2", "space_group": "Fd-3m", "property": "the elastic constants, and the bulk, shear and Young's moduli", "method": {"name": "small strains, starting from the crystal as relaxed in r²SCAN+rVV10", "program": "our DFT code", "run_in": "r²SCAN+rVV10", "as_run": ["Our DFT code strained the relaxed crystal, in r²SCAN+rVV10."], "in_general": "The cell is strained slightly along each independent direction, its atoms are relaxed, and the elastic constants are read from the stresses, in the ground state's own method and magnetic order. The moduli are Hill's means for a dense polycrystal at 0 K. They say how a perfect crystal gives at first, and nothing of when it yields or breaks. Our DFT code, VASP or ABINIT gives the forces and stresses, and our own scripts fit the constants to them. Outside our DFT code they also relax the atoms, and they correct VASP's stress for its cutoff."}, "notes": ["Our DFT code strained the relaxed crystal, in r²SCAN+rVV10."], "structure": {"origin_choice": 2, "cell": {"a": 6.898}, "sites": [["Nb", "8a", 0.125, 0.125, 0.125], ["Cr", "16d", 0.5, 0.5, 0.5]], "relaxed_in": "r²SCAN+rVV10", "starting_structure": "a measured one from the Crystallography Open Database"}, "values": {"bulk_modulus_in_GPa": 248, "shear_modulus_in_GPa": 65, "Young's_modulus_in_GPa": 180}, "notes_on_the_results": {"notes": ["Elastic constants in GPa (atoms relaxed under strains of about 2%): C₁₁ = 317, C₁₂ = 213, C₄₄ = 75.5.", "A polycrystal, by Hill's mean: bulk modulus 248 GPa, shear modulus 65.1 GPa, Young's modulus 180 GPa, Poisson's ratio 0.38."]}, "run_times": {"this_calculation": ["Our DFT code, r²SCAN+rVV10 relaxation in a fixed cell for the elastic constants, 2 runs (6 atoms, 14×14×14 k-mesh, 3 steps): 27 to 51 s each on 16 vCPUs."]}}